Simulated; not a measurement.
{"formula": "NaNiZr2F11", "space_group": "C2/m", "property": "effective masses", "method": {"name": "r²SCAN+U without spin–orbit coupling or phonons, as the bare bands' conductivity masses, averaged over each edge's carriers at 300 K", "program": "The DFT code and BoltzTraP2 26.3.1"}, "notes": ["A carrier's mass is the harmonic mean over directions.", "The distance to the next band is the least at one k-point, among the states within 0.1 eV of the edge.", "The masses are averaged over magnetic domains.", "The moments are held in their order, which a real crystal may have lost at 300 K. Another order, even of nearly the same energy, can halve or double a heavy mass.", "Values are capped at 50 mₑ. A heavier mass is only rough, and the interpolation's noise can make it far too light.", "These masses can depend strongly on the U, and with the same U two codes differed by a quarter in one of our tests. Real carriers in such a crystal may hop as small polarons, which are left out.", "The remaining notes are on the crystal's structure and ground state.", "In our tests on five chlorides and bromides, the gap in r²SCAN with a U was up to 1.5 eV too narrow. We have tested no fluoride, whose gap may be several eV too narrow.", "r²SCAN+U can choose the wrong magnetic order, or give one to a crystal that really has none."], "caution": "Some of these results are doubtful; see the notes after them.", "values": {"electron_mass_mₑ": "over 50", "electron_masses_by_direction_mₑ": {"along b": "over 50", "at 17° from c": "over 50", "at 17° from the normal to the bc plane": "over 50"}, "electron_density_of_states_mass_mₑ": 28, "effective_density_of_conduction_states_at_300_K_per_cm3": 3.8e+21, "distance_to_the_next_conduction_band_of_its_spin_eV": 0.04, "hole_mass_mₑ": 21, "hole_masses_by_direction_mₑ": {"along a": 11, "along b": 20, "normal to the ab plane": "over 50"}, "hole_density_of_states_mass_mₑ": 16, "effective_density_of_valence_states_at_300_K_per_cm3": 1.7e+21, "distance_to_the_next_valence_band_of_its_spin_eV": 0.0}, "structure": {"cell": {"a": 9.087, "b": 6.686, "c": 7.756, "beta": 116.34}, "sites": [["Na", "2a", 0, 0, 0], ["Ni", "2c", 0, 0, 0.5], ["Zr", "4i", 0.4926, 0, 0.7631], ["F", "2d", 0, 0.5, 0.5], ["F", "4g", 0, 0.3271, 0], ["F", "4i", 0.2443, 0, 0.6497], ["F", "4i", 0.2677, 0, 0.1076], ["F", "8j", 0.0174, 0.203, 0.3145]], "relaxed_in": "r²SCAN+U (U = 2.4 eV on Ni)", "starting_structure": "a measured one from the Crystallography Open Database"}, "ground_state": {"method": "r²SCAN+U", "program": "dft", "energy_above_hull_meV_per_atom": 8, "magnetic_order": "antiferromagnetic"}, "notes_on_the_results": {"notes": ["Electrons: 180 mₑ along b, 570 at 17° from c and 1000 at 17° from the normal to the bc plane, with a harmonic mean of 360. Their density-of-states mass, with all bands and valleys, is 28.4 mₑ. At the edge's own wavevector, the next band of its spin lies 0.07 eV higher. Among the states within 0.1 eV of the edge, that vertical distance falls to about 0.04 eV.", "Holes: 10.8 mₑ along a, 20.0 along b and over 430 normal to the ab plane, with a harmonic mean of 20.8. Their density-of-states mass, with all bands and valleys, is 16.4 mₑ. At the edge's own wavevector, the next band of its spin lies 0.07 eV lower. Among the states within 0.1 eV of the edge, that vertical distance falls to zero.", "The magnetic cell is twice as large as the crystal's primitive cell. That folds the bands, so the next band can be the same one, brought from another wavevector.", "A check of the slopes at some points suggests that the interpolation makes the holes about 12% too heavy."], "on_the_method": {"known_error": "We have no test on magnets or on bands as narrow as its electrons' and holes', whose masses depend strongly on the functional and the U, and whose real carriers often hop as small polarons."}}, "run_times": {"this_property": ["r²SCAN+U single point with band energies, 6 runs (30 atoms, 120 k-points, spin-polarised): from 78 s (bands at 71 k-points) to 1.8 min (bands at 160 k-points) on 16 vCPUs (AMD EPYC), summing to 9.7 min.", "BoltzTraP2, band interpolation and Boltzmann transport (30 atoms, 16 bands, 244 irreducible k-points): 6 s on 4 vCPUs (AMD EPYC).", "Together these used 2.6 vCPU-hours."]}}